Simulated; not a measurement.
{"formula": "LiNbO3", "space_group": "R3c", "property": "a dopant's or impurity's charge states, levels and formation energy", "of": {"defect": "Er on Nb's site"}, "series": ["Guests on Nb's site in LiNbO3 (R3c)", "Er on Nb's site in different crystals"], "results": {"r²SCAN": {"method": {"name": "r²SCAN supercell at one k-point, searched from several starting structures in PBEsol, corrected for its size, and set against HSE06's band edges, with the energies of the states that are stable or nearly so from a larger supercell of 190 atoms, with the 4f electrons of Er held in the core, as many as Er³⁺ has", "program": "VASP 6.6.1 for the supercells and the alignment of the band edges, and our DFT code for the host's permittivities, gap in HSE06 and competing phases, with our own scripts for the search, the relaxations and the size correction", "known_error": "As it's run here, against 16 measured levels of s and p elements on a site (12 in Si or Ge), this method was 0.09 eV off on average, or 7% of the gap (34% at worst), where guessing mid-gap is 31% off. That passed our mark. It gave no value for 2 more. The tests of the method as it's run here weren't blind: the calculation, and our rules for which values count, were refined after results on those cases had been seen, though nothing was fitted to them. Any level at which the 4f shell of Er gains or loses an electron is missing, and so is any charge that needs one. Formation energies were checked only for 8 interstitial 3d metals in Si, and were 0.43 eV (16%) from measured ones on average, and mostly too low.", "formation_energies": "They are VASP's, all raised by 0.90 eV, which is our DFT code's difference from it on single points at a charge of −2, each with its own elements. That is because VASP's PAW files here are lighter. At a charge of +3 the shifted energy still lies about 0.14 eV above our DFT code's. The codes' difference can change with the guest's valence and bonds, so at another charge most of that shift may not apply."}, "values": {"host_band_gap_in_HSE06_eV": 5.03, "stable_charges": [0, -2], "further_charges_may_be_stable": true, "transition_levels": [{"charges": "0/-2", "above_valence_band_eV": 1.4, "below_conduction_band_eV": 3.63}], "formation_energy_with_fermi_level_at_valence_band_top_eV": {"0": 4.24, "-2": 7.04}, "formation_energy_with_fermi_level_in_mid_gap_eV": 2.01, "growth_for_these_energies": {"favours_the_defect": "most", "chemical_potentials_from_elements_at_0_K_eV": {"Er": -8.53, "Nb": -7.72}, "in_equilibrium_with": ["O₂ gas at 1000 K and 1 bar", "solid Li₃NbO₄ from the Materials Project", "solid ErNbO₄ from the Materials Project"]}}, "bader_charges": {"method": "Bader's partition of r²SCAN's density in our DFT code, on VASP's structures and spins, in units of e. They are usually much smaller than formal charges.", "by_the_cell's_charge": {"+3": {"guest": 2.22, "atom_that_it_replaces": 2.87, "nearest_neighbours": [{"element": "O", "count": 6, "mean_charge": -0.91, "in_the_perfect_crystal": -1.26}]}, "+2": {"guest": 2.21, "atom_that_it_replaces": 2.87, "nearest_neighbours": [{"element": "O", "count": 6, "mean_charge": -0.99, "in_the_perfect_crystal": -1.26}]}, "0": {"guest": 2.22, "atom_that_it_replaces": 2.87, "nearest_neighbours": [{"element": "O", "count": 6, "mean_charge": -1.19, "in_the_perfect_crystal": -1.26}]}, "−2": {"guest": 2.19, "atom_that_it_replaces": 2.87, "nearest_neighbours": [{"element": "O", "count": 6, "mean_charge": -1.3, "in_the_perfect_crystal": -1.26}]}}}, "second_code": {"method": "Our DFT code repeated the stable states in r²SCAN as single points on VASP's structures and spins, with its own PAW files and its own energies of the elements. It then searched each for a lower electronic state, with the spin free and the atoms held. The structures, the band edges, any change in a larger supercell and any hydrogen-like estimate are taken from the first calculation, so those aren't checked.", "levels_above_valence_band": {"(0/−2)": {"VASP_eV": 1.4, "dft_eV": 1.46, "difference_as_percent_of_the_gap": 1.1}}, "formation_energy_from_the_elements_in_mid_gap": {"VASP_eV": 0.3, "dft_eV": 1.2, "difference_as_percent": 303.7}, "search_by_charge": {"+3": "It found no state more than 0.05 eV lower.", "+2": "It found no state more than 0.05 eV lower.", "0": "It found no state more than 0.05 eV lower.", "−2": "It found no state more than 0.05 eV lower."}}}, "HSE06": {"method": {"name": "HSE06 supercell at one k-point, with the atoms relaxed from where r²SCAN left them after a search in PBEsol, and also from where the other hybrid did, and corrected for its size, with r²SCAN's changes of energy in a larger supercell of 190 atoms, with the 4f electrons of Er held in the core, as many as Er³⁺ has", "program": "Our DFT code, after the semilocal runs in VASP 6.6.1, with our own scripts for the search, the relaxations and the size correction", "known_error": "As it's run here, against 18 measured levels of s and p elements on a site (13 in Si or Ge), this method was 0.08 eV off on average, or 9% of the gap (36% at worst), and mostly too high, where guessing mid-gap is 32% off. That passed our mark. The tests of the method as it's run here weren't blind: the calculation, and our rules for which values count, were refined after results on those cases had been seen, though nothing was fitted to them. Any level at which the 4f shell of Er gains or loses an electron is missing, and so is any charge that needs one."}, "values": {"host_band_gap_eV": 5.13, "stable_charges": null, "transition_levels": [{"charges": "+4/+3", "above_valence_band_eV": null, "below_conduction_band_eV": null}, {"charges": "+3/+2", "above_valence_band_eV": null, "below_conduction_band_eV": null}, {"charges": "+2/0", "above_valence_band_eV": null, "below_conduction_band_eV": null}, {"charges": "0/-2", "above_valence_band_eV": 1.6, "below_conduction_band_eV": 3.53}]}}, "DD-RSH-CAM": {"method": {"name": "DD-RSH-CAM supercell at one k-point, with the atoms relaxed from where r²SCAN left them after a search in PBEsol, and also from where the other hybrid did, and corrected for its size, with r²SCAN's changes of energy in a larger supercell of 190 atoms, with the 4f electrons of Er held in the core, as many as Er³⁺ has", "program": "Our DFT code, after the semilocal runs in VASP 6.6.1, with our own scripts for the search, the relaxations and the size correction", "known_error": "As it's run here, against 16 measured levels of s and p elements on a site (13 in Si or Ge), this method was 0.10 eV off on average, or 10% of the gap (42% at worst), and mostly too high, where guessing mid-gap is 31% off. That passed our mark. It gave no value for 2 more. The tests of the method as it's run here weren't blind: the calculation, and our rules for which values count, were refined after results on those cases had been seen, though nothing was fitted to them. Any level at which the 4f shell of Er gains or loses an electron is missing, and so is any charge that needs one."}, "values": {"host_band_gap_eV": 6.19, "stable_charges": null, "transition_levels": [{"charges": "+4/+3", "above_valence_band_eV": null, "below_conduction_band_eV": null}, {"charges": "+3/+2", "above_valence_band_eV": null, "below_conduction_band_eV": null}, {"charges": "+2/0", "above_valence_band_eV": null, "below_conduction_band_eV": null}, {"charges": "0/-2", "above_valence_band_eV": 2.39, "below_conduction_band_eV": 3.8}]}}}, "agreement": "This defect has no settled list of stable charges in HSE06 or DD-RSH-CAM, so the functionals aren't compared on those, or on whether it has donor or acceptor levels. The one level that can be compared is (0/−2): r²SCAN, HSE06 and DD-RSH-CAM put it 28%, 31% and 39% of the way up their gaps, and differ by 11% of the gap. Levels that aren't settled in HSE06 and DD-RSH-CAM are left out of this comparison, and may differ more. These results aren't independent: the hybrids start from r²SCAN's structures and spins, or from each other's, and try no other charge, and r²SCAN takes HSE06's band edges.", "formation_energy_from_the_elements_in_mid_gap": {"about": "The guest comes from its element at 0 K, and any atom that it replaces returns to its own, so no compound limits their chemical potentials. The Fermi level is in the middle of HSE06's gap, and each method has its own lowest charge there. The elements have r²SCAN's structures and magnetic orders in each method, but for weak moments and moves worth under 0.05 eV, and any change that r²SCAN found in a larger supercell is added in each. Unless it's noted otherwise, the r²SCAN and rev-vdW-DF2 values are VASP's, shifted by our DFT code's difference from it on single points in r²SCAN. The HSE06 value comes from the same code and supercells as its levels, with no dispersion forces. The rev-vdW-DF2 value comes from single points in VASP on r²SCAN's structures and spins, at each charge within 0.5 eV of the lowest in r²SCAN. HSE06's and rev-vdW-DF2's formation energies haven't been checked against measurements. HSE06's value rests on elemental Nb, and a hybrid is poorly suited to a metal with partly filled d bands. The shift of VASP's values is 0.90 eV upwards. The 4f electrons of Er are held in the core, in the metal too, which may move all these values alike by some tenths of an eV.", "r²SCAN": {"program": "VASP, shifted towards our DFT code", "charge": -2, "energy_eV": 1.2}, "HSE06": {"program": "our DFT code", "charge": -2, "energy_eV": 1.24, "by_charge_with_fermi_level_at_valence_band_top_eV": {"0": 3.17, "−2": 6.37}}, "rev-vdW-DF2": {"program": "VASP, shifted towards our DFT code", "charge": -2, "energy_eV": 1.17}, "agreement": {"on_the_sign": "they agree", "spread_eV": 0.07, "spread_as_percent_of_the_mean_size": 6}}, "explaining_quantities": {"about": "These are for the first supercell, and the charges that came out stable, except those whose energy is only an estimate. Each functional relaxes from the last one's structure, and stops once it's predicted to gain under 8 meV more (16 in r²SCAN, after its first step), so distances may be a few hundredths of an Å off its own minimum, or still the last one's. One k-point can split bonds that should be equal, by as much as 6% for a soft centre in a narrow gap, and so a splitting of that size doesn't show a real distortion. A guest's move off its site may be false too. Orbitals are Kohn–Sham ones at the supercell's one k-point, which misses the band edges, and count from that functional's own valence-band top with no correction for the cell's charge, so they aren't transition levels. The nearest atoms needn't all be bonded.", "host_band_edges_on_r²SCAN's_structure_with_the_mean_potentials_aligned": {"r²SCAN": {"valence_band_top_eV": 0.0, "conduction_band_bottom_eV": 3.94}, "HSE06": {"valence_band_top_eV": -0.71, "conduction_band_bottom_eV": 4.32}}, "host_static_permittivity_in_r²SCAN_principal_values": [24.3, 39.6, 39.6], "r²SCAN": {"moments_and_shares": "within VASP's atomic spheres", "nearest_atoms_of_the_replaced_atom_Å": {"O": [1.9, 1.9, 1.9, 2.13, 2.13, 2.14]}, "by_charge": {"+3": {"is_settled": false, "nearest_atoms_Å": {"O": [2.08, 2.11, 2.11, 2.25, 2.25, 2.49]}, "guest_off_its_site_Å": 0.27, "largest_move_of_a_host_atom_Å": 1.94, "the_cell's_moment_μB": 1, "moment_on_the_guest_μB": 0.0, "highest_filled_orbital": {"eV": 0.11, "percent_on_the_guest": 2}, "lowest_empty_orbital": {"eV": 1.13, "percent_on_the_guest": 5}}, "+2": {"is_settled": false, "nearest_atoms_Å": {"O": [2.08, 2.12, 2.13, 2.18, 2.24, 2.53]}, "guest_off_its_site_Å": 0.23, "largest_move_of_a_host_atom_Å": 1.96, "the_cell's_moment_μB": 0, "highest_filled_orbital": {"eV": 0.05, "percent_on_the_guest": 3}, "lowest_empty_orbital": {"eV": 3.53, "percent_on_the_guest": 2}}, "0": {"nearest_atoms_Å": {"O": [2.12, 2.13, 2.2, 2.22, 2.23, 2.34]}, "guest_off_its_site_Å": 0.1, "largest_move_of_a_host_atom_Å": 0.73, "the_cell's_moment_μB": 0, "highest_filled_orbital": {"eV": 0.06, "percent_on_the_guest": 2}, "lowest_empty_orbital": {"eV": 3.45, "percent_on_the_guest": 2}}, "-2": {"nearest_atoms_Å": {"O": [2.13, 2.13, 2.13, 2.24, 2.25, 2.25]}, "guest_off_its_site_Å": 0.03, "largest_move_of_a_host_atom_Å": 0.23, "the_cell's_moment_μB": 0, "highest_filled_orbital": {"eV": 0.11, "percent_on_the_guest": 4}, "lowest_empty_orbital": {"eV": 3.86, "percent_on_the_guest": 0}}}}, "HSE06": {"moments_and_shares": "Hirshfeld's and Voronoi's, in our DFT code", "nearest_atoms_of_the_replaced_atom_Å": {"O": [1.86, 1.87, 1.87, 2.13, 2.13, 2.14]}, "by_charge": {"+4": {"is_settled": false, "nearest_atoms_Å": {"O": [2.06, 2.07, 2.14, 2.24, 2.45, 2.62]}, "guest_off_its_site_Å": 0.36, "largest_move_of_a_host_atom_Å": 1.69, "the_cell's_moment_μB": 2, "moment_on_the_guest_μB": 0.03, "highest_filled_orbital": {"eV": -0.02, "percent_on_the_guest": 0}, "lowest_empty_orbital": {"eV": 2.04, "percent_on_the_guest": 1}}, "+3": {"is_settled": false, "nearest_atoms_Å": {"O": [2.09, 2.13, 2.14, 2.27, 2.28, 2.58]}, "guest_off_its_site_Å": 0.33, "largest_move_of_a_host_atom_Å": 1.91, "the_cell's_moment_μB": 1, "moment_on_the_guest_μB": 0.02, "highest_filled_orbital": {"eV": 0.1, "percent_on_the_guest": 1}, "lowest_empty_orbital": {"eV": 2.54, "percent_on_the_guest": 2}}, "+2": {"is_settled": false, "nearest_atoms_Å": {"O": [2.09, 2.15, 2.15, 2.2, 2.27, 2.58]}, "guest_off_its_site_Å": 0.26, "largest_move_of_a_host_atom_Å": 1.95, "the_cell's_moment_μB": 0, "highest_filled_orbital": {"eV": 0.08, "percent_on_the_guest": 0}, "lowest_empty_orbital": {"eV": 4.99, "percent_on_the_guest": 0}}, "0": {"is_settled": false, "nearest_atoms_Å": {"O": [2.14, 2.15, 2.22, 2.23, 2.24, 2.37]}, "guest_off_its_site_Å": 0.11, "largest_move_of_a_host_atom_Å": 0.71, "the_cell's_moment_μB": 0, "highest_filled_orbital": {"eV": 0.01, "percent_on_the_guest": 0}, "lowest_empty_orbital": {"eV": 4.81, "percent_on_the_guest": 0}}, "-2": {"is_settled": false, "nearest_atoms_Å": {"O": [2.14, 2.15, 2.15, 2.26, 2.27, 2.27]}, "guest_off_its_site_Å": 0.04, "largest_move_of_a_host_atom_Å": 0.27, "the_cell's_moment_μB": 0, "highest_filled_orbital": {"eV": 0.07, "percent_on_the_guest": 1}, "lowest_empty_orbital": {"eV": 5.16, "percent_on_the_guest": 0}}}}, "DD-RSH-CAM": {"moments_and_shares": "Hirshfeld's and Voronoi's, in our DFT code", "nearest_atoms_of_the_replaced_atom_Å": {"O": [1.85, 1.86, 1.86, 2.13, 2.13, 2.13]}, "by_charge": {"+4": {"is_settled": false, "nearest_atoms_Å": {"O": [2.06, 2.06, 2.13, 2.25, 2.44, 2.65]}, "guest_off_its_site_Å": 0.4, "largest_move_of_a_host_atom_Å": 1.68, "the_cell's_moment_μB": 2, "moment_on_the_guest_μB": 0.02, "highest_filled_orbital": {"eV": -0.01, "percent_on_the_guest": 0}, "lowest_empty_orbital": {"eV": 3.55, "percent_on_the_guest": 2}}, "+3": {"is_settled": false, "nearest_atoms_Å": {"O": [2.08, 2.13, 2.15, 2.28, 2.28, 2.6]}, "guest_off_its_site_Å": 0.34, "largest_move_of_a_host_atom_Å": 1.92, "the_cell's_moment_μB": 1, "moment_on_the_guest_μB": 0.01, "highest_filled_orbital": {"eV": 0.08, "percent_on_the_guest": 0}, "lowest_empty_orbital": {"eV": 4.33, "percent_on_the_guest": 3}}, "+2": {"is_settled": false, "nearest_atoms_Å": {"O": [2.09, 2.15, 2.16, 2.21, 2.27, 2.6]}, "guest_off_its_site_Å": 0.27, "largest_move_of_a_host_atom_Å": 1.95, "the_cell's_moment_μB": 0, "highest_filled_orbital": {"eV": 0.07, "percent_on_the_guest": 0}, "lowest_empty_orbital": {"eV": 6.06, "percent_on_the_guest": 0}}, "0": {"is_settled": false, "nearest_atoms_Å": {"O": [2.15, 2.15, 2.22, 2.23, 2.24, 2.39]}, "guest_off_its_site_Å": 0.11, "largest_move_of_a_host_atom_Å": 0.71, "the_cell's_moment_μB": 0, "highest_filled_orbital": {"eV": -0.02, "percent_on_the_guest": 0}, "lowest_empty_orbital": {"eV": 5.89, "percent_on_the_guest": 0}}, "-2": {"is_settled": false, "nearest_atoms_Å": {"O": [2.15, 2.15, 2.15, 2.26, 2.26, 2.26]}, "guest_off_its_site_Å": 0.05, "largest_move_of_a_host_atom_Å": 0.28, "the_cell's_moment_μB": 0, "highest_filled_orbital": {"eV": 0.05, "percent_on_the_guest": 1}, "lowest_empty_orbital": {"eV": 6.23, "percent_on_the_guest": 0}}}}}, "structure": {"host": {"relaxed_in": "r²SCAN", "relaxed_by": "our DFT code", "cell": {"a": 5.138, "c": 13.884}, "sites": [["Li", "6a", 0, 0, 0], ["Nb", "6a", 0, 0, 0.2181], ["O", "18b", 0.0448, 0.3435, 0.2812]], "starting_structure": "a measured one from the Crystallography Open Database"}, "defect_in_r²SCAN": {"supercell_vectors_Å": [[-5.138, -8.899, 0.0], [-10.275, 0.0, 0.0], [-5.138, -2.966, -9.256]], "the_16_nearest_atoms_from_the_guest_by_charge_Å": {"+3, not settled": [["O", 0.86, -1.49, -1.17], ["O", 0.87, 1.38, -1.34], ["O", -1.76, 0.04, -1.17], ["O", 1.62, 0.12, 1.56], ["O", -1.07, -1.58, 1.2], ["O", 0.52, 0.61, 2.36], ["Li", 0.09, 0.09, -2.94], ["Li", -2.71, -1.49, -0.43], ["Li", 0.09, 3.09, -0.82], ["Li", 2.72, -1.59, -0.52], ["O", 1.41, 3.06, 1.04], ["O", -1.84, 2.9, -0.99], ["Nb", 0.04, -2.95, -2.03], ["Nb", -2.59, 1.49, -2.02], ["Li", 0.04, -3.03, 1.95], ["O", 1.88, -2.88, 1.14]], "+2, not settled": [["O", 0.88, -1.44, -1.21], ["O", -1.12, -1.39, 1.15], ["O", -1.73, 0.13, -1.23], ["O", 0.9, 1.43, -1.38], ["O", 1.64, 0.23, 1.51], ["O", 0.52, 0.72, 2.36], ["Li", 0.12, 0.19, -2.97], ["Li", -2.62, -1.42, -0.41], ["Li", 2.75, -1.48, -0.6], ["Li", 0.11, 3.13, -0.9], ["Li", -0.02, -2.85, 1.87], ["O", 1.88, -2.77, 1.09], ["Nb", 0.02, -2.88, -2.07], ["O", 1.4, 3.12, 0.97], ["O", -1.64, -3.04, -1.15], ["Nb", -2.57, 1.57, -2.07]], "0": [["O", -1.21, -1.45, 0.96], ["O", -0.8, 1.74, 0.94], ["O", 0.69, -1.42, -1.54], ["O", -1.72, 0.13, -1.39], ["O", 0.84, 1.44, -1.49], ["O", 2.2, -0.15, 0.79], ["Li", -0.01, -0.02, -2.99], ["Li", -0.09, 2.99, -0.61], ["Li", -2.64, -1.48, -0.61], ["Li", 2.57, -1.4, -1.03], ["Li", -0.16, -2.94, 1.63], ["O", 1.74, -2.84, 0.97], ["Li", -2.62, 1.55, 1.66], ["Li", 2.59, 1.62, 1.73], ["O", 1.53, 3.11, 0.92], ["O", 0.71, -1.53, 3.22]], "-2": [["O", 1.9, -0.19, 0.94], ["O", -0.78, 1.74, 0.94], ["O", -1.13, -1.54, 0.94], ["O", 0.9, 1.4, -1.5], ["O", 0.76, -1.49, -1.5], ["O", -1.67, 0.09, -1.5], ["Li", 0.0, 0.0, -2.96], ["Li", -0.03, 2.95, -0.65], ["Li", 2.57, -1.46, -0.65], ["Li", -2.54, -1.51, -0.66], ["Li", -0.03, -2.98, 1.64], ["Li", 2.59, 1.48, 1.64], ["Li", -2.57, 1.51, 1.64], ["O", 1.85, -2.91, 0.9], ["O", 1.59, 3.06, 0.9], ["O", -3.46, -0.14, 0.91]]}}}, "notes": {"on all the methods": ["Charges from +4 to −2 were calculated, in a supercell of 80 atoms whose images lie 10.3 Å apart. There, at one mean-value k-point, away from Γ, VASP relaxed 146 defect structures with PBEsol, and then, with r²SCAN, the best at each charge that the defect held. A relaxation stops, often at its first step in the second functional, once it is predicted to gain under 4 meV more in the first or 8 meV in the second (16 after its first step), and that gain is counted. One that runs out of steps may have up to 50 meV left. The size correction (after Kumagai and Oba) uses a static permittivity of 24 to 40 by axis. Of the structures in PBEsol, 76 began from random distortions, at charges of +4, +3, +2, +1, 0, −1 and −2, and 49 of these came to no usable end. Where PBEsol left other forms near the best there, the lowest few were relaxed in r²SCAN too. Next, one in PBEsol began from the best structure of a nearby charge. Last, at 0, 16 in PBEsol began with two of the host's O atoms joined, which led to a lower state at a charge of 0. That stage, with its finds carried to nearby charges, lowered the first supercell's own state by 0.62 eV at 0.", "At a charge of 0 at least one starting structure didn't settle, or moved atoms too far out for this cell, and is left out. The 4f electrons of Er are held in the core, so any band edge, level or trapping that they would bring is left out.", "This Er has no valence electron left to give once the defect's charge is −2, so at 0 and +2 the further holes are on the host's atoms.", "Only the nearest neighbours are listed, so longer bonds may be left out.", "Every value leaves out spin–orbit coupling, which in r²SCAN narrows the host's gap by 0.04 eV (1%).", "The host was relaxed with its symmetry kept. On a coarser k-mesh that both codes took, VASP's gap with the supercell's PAW files differs from our DFT code's in HSE06 by −0.108 eV (−2.2%), and in DD-RSH-CAM by −0.125 eV (−2.1%). The conduction-band bottom is set by our DFT code's gap, so depths below it from VASP's cells would change by as much against VASP's own.", "DD-RSH-CAM's share of exact exchange comes from the electronic permittivity in r²SCAN, and wasn't made self-consistent. Fitted to the screening in the random-phase approximation on r²SCAN's bands, its inverse range is 1.40 Å⁻¹.", "The search can still miss a lower structure. In 91 settled defects of a random sample, twelve further random starting structures at each charge that they held lowered the least energy at some Fermi level by over 0.1 eV in 11, in r²SCAN's first supercell. The median of those falls was 0.4 eV (17% of the gap), and the largest 1.9 eV. Counting unstable charges too, 27 of 424 states fell by over 0.1 eV. This record's values include no such further random structures.", "To scale any error here, 0.1 eV is 2% of this crystal's gap in HSE06. The tests and other runs of ours that the methods' notes cite mostly used earlier builds of the programs."], "on r²SCAN": ["Aligned by the mean electrostatic potential, HSE06's valence-band top lies 0.71 eV below r²SCAN's, and its conduction-band bottom 0.38 eV above r²SCAN's, whose gap is 3.94 eV with the supercell's settings. Unless it is said below, a deep level stays put while those edges move, so its depth changes by that edge's shift.", "With r²SCAN, VASP also relaxed the states that are stable or nearly so in a larger supercell, of 190 atoms whose images lie 13.7 Å apart, and corrected them likewise. That changed their energies by 0.00 eV at +4, +0.13 eV at +3, +0.06 eV at +2, +0.10 eV at +1, 0.00 eV at 0, −0.01 eV at −1, −0.03 eV at −1 with the hole trapped and 0.00 eV at −2. The results include those changes, while the structures and the relaxation that follows a capture are the first cell's. Any other charge takes the change of the nearest one that was repeated without a trapped carrier. Counting from the valence-band top, the first cell alone gave (+4/+3) at 0.38 eV; (+3/+2) at 0.92 eV; (+2/0) at 1.24 eV; (0/−2) at 1.41 eV. Not all of that is settled.", "The level (0/−2) takes more than one electron at once, but there the charge −1 lies 0.09 eV higher with its hole self-trapped (and its self-interaction taken out), so near that a negative U isn't shown.", "At a charge of −2, it has 6 O at 2.13 to 2.25 Å, where Nb had 6 O at 1.88 to 2.14 Å. At a charge of 0, it has 6 O at 2.12 to 2.34 Å, where Nb had 6 O at 1.88 to 2.14 Å, and 2 O atoms have moved 0.6 to 0.7 Å off their sites, and two O have formed a bond of 1.50 Å. At a charge of +2, it has 6 O at 2.08 to 2.53 Å, where Nb had 6 O at 1.88 to 2.14 Å, and one O atom has moved 2.0 Å off its site, and two O have formed a bond of 1.45 Å. At a charge of +3, with one unpaired electron and 75% of the atoms' spin on one O, it has 6 O at 2.08 to 2.49 Å, where Nb had 6 O at 1.88 to 2.14 Å, and lies 0.3 Å off the site, and one O atom has moved 1.9 Å off its site, and two O have formed a bond of 1.43 Å.", "The following capture's numbers are only for information, and aren't settled, since the energy of one of its two charges isn't. At a charge of +2 the defect can capture an electron from the conduction-band bottom, which frees 3.51 eV. Its luminescence isn't settled, since with the atoms held the charge of +1 didn't stay on the defect, so these numbers are only for information. The atoms then rearrange, by 13.8 amu^½ Å in mass-weighted distance, and give 2.98 eV to phonons, so the emission peaks at 0.52 eV. Of that relaxation, 0.32 eV is the correction for the cell's size, mostly for the ions' polarisation beyond it. The motion and its forces are only those within the cell. An atom moves by 1.5 Å or more, even to the nearest copy of the final structure. By the forces that set off that motion, the phonons' mean energy is 20 meV, and so the Huang–Rhys factor is 151. That makes the band 0.57 eV wide at half its height in the cold, and 0.95 eV at 300 K. The two states' parabolas cross 0.02 eV up, which is the classical barrier to capture without light. Any error in HSE06's gap passes into these energies. This capture is at the level (+2/+1), 1.52 eV above the valence-band top and 3.51 eV below the conduction-band bottom. That isn't among the levels above, since the state at a charge of +1 misses being stable by 0.32 eV where it comes nearest. In that state, with one unpaired electron and 83% of the atoms' spin on two O, it has 6 O at 2.05 to 2.29 Å, where Nb had 6 O at 1.88 to 2.14 Å, and lies 0.3 Å off the site, and one O atom has moved 1.3 Å off its site, and two O have formed a bond of 1.37 Å.", "These further numbers aren't settled. A state at a charge of +4 isn't counted, since this method can't put a further, loosely held hole on the same footing as the trapped first one. If it is counted, then by r²SCAN's own states, at +4, +3, +2, +1, 0, −1 and −2, without the trapped one, (+4/+3) lies 0.51 eV above the valence-band top.", "At a charge of +2, but for the move of the valence-band top to HSE06's, holes are bound hardly more deeply than a lone one is in the perfect crystal, if at all. So that charge isn't counted. But it may be real, since it has a new bond between the host's own O atoms, which in r²SCAN came out 0.48 eV lower than the lowest that we found in the perfect crystal. Whether a charge more positive than 0 is stable isn't known, since that turns on an energy that this method can't give.", "These numbers aren't settled, and are only for information. With the Fermi level at the valence-band top, the formation energy came out at 0.97 eV at a charge of +3, 1.82 eV at +2 and 3.35 eV at +1. Counted from the valence-band top, the runs put the level (+3/+2) at 0.85 eV and the level (+2/0) at 1.21 eV.", "With the Fermi level at the valence-band top, the formation energy is 5.73 eV at a charge of −1. By these runs that charge is never stable.", "O₂ is taken as no richer than at 1000 K and 1 bar, and all else is at 0 K. With the Fermi level less than 1.51 eV below the conduction-band bottom its energy is below zero, so it would form until it had pushed the Fermi level back.", "In such a compound of Nb, HSE06's gap may be too wide as well as too narrow, and the levels' depths err with it. The edges' error also passes into the formation energies of charged states, and of those with a shallow or localised carrier.", "The chemical potentials rest on energies at 0 K in r²SCAN, by our DFT code, of the elements, the host and any competing phases, each relaxed within its symmetry and searched for lower magnetic states in small cells. Those phases were picked from lists of known and predicted crystals by earlier calculations and learned potentials' estimates, so one may have been missed. Unmeasured cells that seem to be only the host with a little of the guest weren't counted.", "In our DFT code's runs too the 4f electrons of Er were held in the core, which can put a potential that is counted from the metal some tenths of an eV off.", "Between the charges +3 and +2 this Er's Bader charge changes by only 0.01 e, so the carriers that make that difference probably lie mostly on the host's atoms.", "Between the charges +2 and 0 this Er's Bader charge changes by only 0.01 e, so the carriers that make that difference probably lie mostly on the host's atoms.", "Between the charges 0 and −2 this Er's Bader charge changes by only 0.03 e, so the carriers that make that difference probably lie mostly on the host's atoms."], "on HSE06": ["Our DFT code then relaxed the perfect cell and nine of the defect's structures in HSE06, on the same lattice. The perfect cell's atoms moved by up to 0.06 Å, which gained 0.96 eV, and the defect's structures were given the same moves beforehand. The valence-band top and the gap of 5.13 eV are HSE06's by our DFT code for the crystal's own cell, whose atoms were relaxed likewise, but on a k-mesh and with its symmetry kept. That widened the gap by 0.10 eV.", "The study in r²SCAN has these doubts. At a charge of +2, but for the move of the valence-band top to HSE06's, holes are bound hardly more deeply than a lone one is in the perfect crystal, if at all. So that charge isn't counted. But it may be real, since it has a new bond between the host's own O atoms, which in r²SCAN came out 0.48 eV lower than the lowest that we found in the perfect crystal. Whether a charge more positive than 0 is stable isn't known, since that turns on an energy that this method can't give. The hybrid started only from its structures and what those became in the other hybrid, so a level beside a charge of +2 isn't settled here either.", "At each structure's end our DFT code searched for a lower electronic state, with the net spin free. The atoms were held in that search, so it can miss a state that is lower only once they have moved. For the states that count it found none more than 0.03 eV lower.", "At a charge of +4 the defect was also relaxed from the structure and spin that it has in DD-RSH-CAM, which gave the state that counts, whose gain on relaxing is from there.", "With r²SCAN, VASP also relaxed the states that are stable or nearly so in a larger supercell, of 190 atoms whose images lie 13.7 Å apart, and corrected them likewise. That changed their energies by 0.00 eV at +4, +0.13 eV at +3, +0.06 eV at +2, +0.10 eV at +1, 0.00 eV at 0, −0.03 eV at −1 and 0.00 eV at −2. HSE06 wasn't run in that cell, and its energies at those charges are given the same changes. Any other charge takes the change of the nearest one that was repeated without a trapped carrier. Where its own hole is spread and not trapped, that state takes the change of the one without it.", "As the Fermi level rises through the gap, the defect's charge seems to go from +4 to +3, then +2, then 0, then −2. (+4/+3) isn't settled, and came out 0.51 eV above the valence-band top and 4.62 eV below the conduction-band bottom. (+3/+2) isn't settled, and came out 0.83 eV above the valence-band top and 4.30 eV below the conduction-band bottom. (+2/0) isn't settled, and came out 1.32 eV above the valence-band top and 3.81 eV below the conduction-band bottom. It takes more than one electron at once (negative U), and there the charge +1 lies 0.44 eV higher. (0/−2) lies 1.60 eV above the valence-band top and 3.53 eV below the conduction-band bottom. It takes more than one electron at once (negative U), and there the charge −1 lies 0.43 eV higher.", "Counting from the valence-band top, the study from r²SCAN's energies, in HSE06's gap of 5.03 eV on r²SCAN's structure, has (+3/+2) at 0.85 eV; (+2/0) at 1.21 eV; (0/−2) at 1.40 eV. Not all of that study's levels are settled.", "At a charge of −2, it has 6 O at 2.14 to 2.27 Å, where Nb had 6 O at 1.84 to 2.14 Å. At a charge of 0, it has 6 O at 2.14 to 2.37 Å, where Nb had 6 O at 1.84 to 2.14 Å, and 2 O atoms have moved 0.7 Å off their sites, and two O have formed a bond of 1.46 Å. At a charge of +2, it has 5 O at 2.09 to 2.27 Å, where Nb had 6 O at 1.84 to 2.14 Å (of which 1 O is now 2.58 Å away), and lies 0.3 Å off the site, and one O atom has moved 1.9 Å off its site, and two O have formed a bond of 1.42 Å. At a charge of +3, with one unpaired electron and 83% of the atoms' spin on one O, it has 5 O at 2.09 to 2.28 Å, where Nb had 6 O at 1.84 to 2.14 Å (of which 1 O is now 2.58 Å away), and lies 0.3 Å off the site, and one O atom has moved 1.9 Å off its site, and two O have formed a bond of 1.41 Å. At a charge of +4, with two unpaired electrons and 59% of the atoms' spin on two O, it has 5 O at 2.06 to 2.45 Å, where Nb had 6 O at 1.84 to 2.14 Å (of which 1 O is now 2.62 Å away), and lies 0.4 Å off the site, and one O atom has moved 1.7 Å off its site, and two O have formed a bond of 1.32 Å.", "The defect's own relaxation in HSE06 gained 0.07 eV at +4, 0.26 eV at +3, 0.25 eV at +2, 0.19 eV at +1, 0.16 eV at 0, 0.16 eV at −1 and 0.11 eV at −2.", "The following capture's numbers are only for information, and aren't settled, since one of its two states isn't counted as stable. At a charge of 0 the defect can capture an electron from the conduction-band bottom, which frees 3.10 eV. The atoms then move, by 5.5 amu^½ Å in mass-weighted distance, and give 2.87 eV to phonons, so the emission peaks at 0.22 eV. Of that relaxation, 0.22 eV is the correction for the cell's size, mostly for the ions' polarisation beyond it. The motion and its forces are only those within the cell. By the forces that set off that motion, the phonons' mean energy is 22 meV, and so the Huang–Rhys factor is 131. That makes the band 0.59 eV wide at half its height in the cold, and 0.93 eV at 300 K. The two states' parabolas cross 0.00 eV up, which is the classical barrier to capture without light. Any error in HSE06's gap passes into these energies. This capture is at the level (0/−1), 2.03 eV above the valence-band top and 3.10 eV below the conduction-band bottom. That isn't among the levels above, since the state at a charge of −1 misses being stable by 0.43 eV where it comes nearest. In that state, with one unpaired electron and 79% of the atoms' spin on one O, it has 6 O at 2.13 to 2.26 Å, where Nb had 6 O at 1.84 to 2.14 Å.", "In such a compound of Nb, HSE06's gap may be too wide as well as too narrow, and the levels' depths err with it.", "The search can miss holes that are trapped on separate anions, and the hybrid was given a further start for them only where its notes say so, on one choice of atoms. So a state with several holes may lie lower than any here, by some tenths of an eV or more, which would move or add levels on the valence band's side.", "At a charge of +4, +3 or +2, some of the holes are in a bond between the host's own O atoms. In HSE06 the lowest such bond that we found in the perfect crystal, calculated likewise, has its own level (+2/0) 1.07 eV above the valence-band top. The perfect crystal wasn't tried with several such bonds, which may attract each other, so a level at which a second one forms may still be the host's."], "on DD-RSH-CAM": ["Our DFT code then relaxed the perfect cell and nine of the defect's structures in DD-RSH-CAM, on the same lattice. The perfect cell's atoms moved by up to 0.08 Å, which gained 1.75 eV, and the defect's structures were given the same moves beforehand. The valence-band top and the gap of 6.19 eV are DD-RSH-CAM's by our DFT code for the crystal's own cell, whose atoms were relaxed likewise, but on a k-mesh and with its symmetry kept. That widened the gap by 0.16 eV. DD-RSH-CAM's share of exact exchange falls from 100% at short range to 20% at long range, which is the inverse of the crystal's electronic permittivity, and is half way between at 0.3 Å. Where a band edge is made of d levels whose shell isn't full, DD-RSH-CAM's gap can be far too wide: by 1 to 3 eV in the monoxides from MnO to NiO (Liu et al., 2020, J. Phys.: Condens. Matter 32, 015502). In our tests it is 0.7 eV too wide in TiO₂, whose shell is empty, and in LiCoO₂, whose cobalt has no moment, it is 6.5 eV where HSE06 gives 4.2.", "The study in r²SCAN has these doubts. At a charge of +2, but for the move of the valence-band top to HSE06's, holes are bound hardly more deeply than a lone one is in the perfect crystal, if at all. So that charge isn't counted. But it may be real, since it has a new bond between the host's own O atoms, which in r²SCAN came out 0.48 eV lower than the lowest that we found in the perfect crystal. Whether a charge more positive than 0 is stable isn't known, since that turns on an energy that this method can't give. The hybrid started only from its structures and what those became in the other hybrid, so a level beside a charge of +2 isn't settled here either.", "At each structure's end our DFT code searched for a lower electronic state, with the net spin free. The atoms were held in that search, so it can miss a state that is lower only once they have moved. For the states that count it found none more than 0.03 eV lower.", "At a charge of +4 the defect was also relaxed from the structure and spin that it has in HSE06, which gave no clearly lower state that it holds tightly.", "With r²SCAN, VASP also relaxed the states that are stable or nearly so in a larger supercell, of 190 atoms whose images lie 13.7 Å apart, and corrected them likewise. That changed their energies by 0.00 eV at +4, +0.13 eV at +3, +0.06 eV at +2, +0.10 eV at +1, 0.00 eV at 0, −0.03 eV at −1 and 0.00 eV at −2. DD-RSH-CAM wasn't run in that cell, and its energies at those charges are given the same changes. Any other charge takes the change of the nearest one that was repeated without a trapped carrier. Where its own hole is spread and not trapped, that state takes the change of the one without it.", "As the Fermi level rises through the gap, the defect's charge seems to go from +4 to +3, then +2, then 0, then −2. (+4/+3) isn't settled, and came out 1.19 eV above the valence-band top and 5.01 eV below the conduction-band bottom. (+3/+2) isn't settled, and came out 1.81 eV above the valence-band top and 4.38 eV below the conduction-band bottom. (+2/0) isn't settled, and came out 2.07 eV above the valence-band top and 4.12 eV below the conduction-band bottom. It takes more than one electron at once (negative U), and there the charge +1 lies 0.43 eV higher. (0/−2) lies 2.39 eV above the valence-band top and 3.80 eV below the conduction-band bottom. It takes more than one electron at once (negative U), and there the charge −1 lies 0.23 eV higher.", "Counting from the valence-band top, the study from r²SCAN's energies, in HSE06's gap of 5.0 eV, has (+3/+2) at 0.85 eV; (+2/0) at 1.21 eV; (0/−2) at 1.40 eV. That puts (+3/+2) 4.18 eV, (+2/0) 3.82 eV and (0/−2) 3.63 eV below HSE06's conduction-band bottom. Not all of that study's levels are settled.", "At a charge of −2, it has 6 O at 2.15 to 2.26 Å, where Nb had 6 O at 1.83 to 2.13 Å. At a charge of 0, it has 6 O at 2.15 to 2.39 Å, where Nb had 6 O at 1.83 to 2.13 Å, and 2 O atoms have moved 0.7 Å off their sites, and two O have formed a bond of 1.44 Å. At a charge of +2, it has 5 O at 2.09 to 2.27 Å, where Nb had 6 O at 1.83 to 2.13 Å (of which 1 O is now 2.60 Å away), and lies 0.3 Å off the site, and one O atom has moved 2.0 Å off its site, and two O have formed a bond of 1.39 Å. At a charge of +3, with one unpaired electron and 86% of the atoms' spin on one O, it has 5 O at 2.08 to 2.28 Å, where Nb had 6 O at 1.83 to 2.13 Å (of which 1 O is now 2.60 Å away), and lies 0.3 Å off the site, and one O atom has moved 1.9 Å off its site, and two O have formed a bond of 1.38 Å. At a charge of +4, with two unpaired electrons and 63% of the atoms' spin on two O, it has 5 O at 2.06 to 2.44 Å, where Nb had 6 O at 1.83 to 2.13 Å (of which 1 O is now 2.65 Å away), and lies 0.4 Å off the site, and one O atom has moved 1.7 Å off its site, and two O have formed a bond of 1.29 Å.", "The defect's own relaxation in DD-RSH-CAM gained 1.03 eV at +4, 0.48 eV at +3, 0.47 eV at +2, 0.34 eV at +1, 0.29 eV at 0, 0.39 eV at −1 and 0.19 eV at −2.", "The following capture's numbers are only for information, and aren't settled, since one of its two states isn't counted as stable. At a charge of 0 the defect can capture an electron from the conduction-band bottom, which frees 3.57 eV. Its luminescence isn't settled, since a carrier has a wide orbital, which in so small a cell gains too much by exchange with itself, so these numbers are only for information. The atoms then move, by 5.7 amu^½ Å in mass-weighted distance, and give 3.08 eV to phonons, so the emission peaks at 0.50 eV. Of that relaxation, 0.21 eV is the correction for the cell's size, mostly for the ions' polarisation beyond it. The motion and its forces are only those within the cell. By the forces that set off that motion, the phonons' mean energy is 25 meV, and so the Huang–Rhys factor is 126. That makes the band 0.65 eV wide at half its height in the cold, and 0.97 eV at 300 K. The two states' parabolas cross 0.02 eV up, which is the classical barrier to capture without light. Any error in DD-RSH-CAM's gap passes into these energies. This capture is at the level (0/−1), 2.62 eV above the valence-band top and 3.57 eV below the conduction-band bottom. That isn't among the levels above, since the state at a charge of −1 misses being stable by 0.23 eV where it comes nearest. In that state, with one unpaired electron and 85% of the atoms' spin on one O, it has 6 O at 2.14 to 2.26 Å, where Nb had 6 O at 1.83 to 2.13 Å.", "The search can miss holes that are trapped on separate anions, and the hybrid was given a further start for them only where its notes say so, on one choice of atoms. So a state with several holes may lie lower than any here, by some tenths of an eV or more, which would move or add levels on the valence band's side.", "At a charge of +4, +3 or +2, some of the holes are in a bond between the host's own O atoms. In DD-RSH-CAM the lowest such bond that we found in the perfect crystal, calculated likewise, has its own level (+2/0) 1.80 eV above the valence-band top. The perfect crystal wasn't tried with several such bonds, which may attract each other, so a level at which a second one forms may still be the host's."]}, "run_times": ["HSE06 single point, with a search for lower states, in our DFT code, 2 runs (80 atoms): 359 to 381 s each on 8 vCPUs (AMD EPYC).", "HSE06 relaxation, with a search for lower states, in our DFT code, 11 runs (80 atoms): 281 to 1,139 s each on 8 vCPUs (AMD EPYC, Intel Xeon).", "HSE06 band edges of the host in our DFT code (10 atoms): 14 s on 16 vCPUs (AMD EPYC).", "HSE06 relaxation of the host's own cell in our DFT code (10 atoms): 31 s on 8 vCPUs (AMD EPYC).", "HSE06 band edges of the host in our DFT code (10 atoms): 104 s on 8 vCPUs (Intel Xeon).", "DD-RSH-CAM single point, with a search for lower states, in our DFT code, 2 runs (80 atoms): 384 to 787 s each on 8 vCPUs (AMD EPYC).", "DD-RSH-CAM relaxation, with a search for lower states, in our DFT code, 12 runs (80 atoms): 386 to 3,598 s each on 8 vCPUs (AMD EPYC, Intel Xeon).", "DD-RSH-CAM band edges of the host in our DFT code (10 atoms): 30 s on 16 vCPUs (AMD EPYC).", "DD-RSH-CAM relaxation of the host's own cell in our DFT code (10 atoms): 57 s on 8 vCPUs (AMD EPYC).", "DD-RSH-CAM band edges of the host in our DFT code (10 atoms): 84 s on 8 vCPUs (Intel Xeon).", "HSE06 single point of a reference in our DFT code, 2 runs (1 to 2 atoms): 20 to 30 s each on 8 vCPUs (AMD EPYC).", "r²SCAN single point, with a search for lower states, in our DFT code, 5 runs (80 atoms): 29 to 82 s each on 8 vCPUs (AMD EPYC).", "r²SCAN single point of a reference in our DFT code, 2 runs (1 to 2 atoms): 5 s each on 8 vCPUs (AMD EPYC).", "G₀W₀ of the host in our DFT code (10 atoms): 11 s on 16 vCPUs (AMD EPYC).", "G₀W₀ of a doped supercell in our DFT code (80 atoms): 44 s on 16 vCPUs (AMD EPYC)."]}